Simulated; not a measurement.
{"formula": "CrAmOS2", "space_group": "C2/m", "property": "relaxed structure and formation energy", "method": {"name": "r²SCAN", "program": "dft", "known_error": "On compounds of Pa to Cm in our tests, with or without rVV10, it missed over 50 measured formation enthalpies by 0.07 to 0.08 eV per atom and 147 volumes by 2.2% on average."}, "notes": ["DFT took every step of the relaxation. No distortion of lower symmetry was looked for, except any that an order of spins or orbitals brings, so the crystal may be unstable against one.", "The values with spin–orbit coupling rest on a further run, with no atom moved and the spins started along c. All the others leave it out. With Pa to Cm we haven't tested the coupling's effect on the formation energy against measurement, and it can differ much between functionals and between programs.", "The hull is built from a list of measured and predicted phases of these elements, in the same method. Most of those were relaxed by a learned potential and then loosely by DFT, which in a few left the potential's cell as it was.", "In our tests the cohesive energies of 22 transition metals missed by 0.4 eV per atom on average, and a compound carries its elements' errors in proportion.", "In our tests the cohesive energies of Th to Cm missed by up to 1 eV per atom.", "The density takes Am's mass number as 243.", "A label such as Cr1 counts that element's sites, in the structure's order.", "Our list of phases has no other structure of this formula, so none was compared.", "Nearly all the compounds of Am from which the hull is built are copies of like elements' compounds, so a missing competing phase is likelier than usual.", "A partly filled 5f shell has several states in r²SCAN, and a calculation can end in one that is up to 0.1 eV per atom above the lowest, with another gap and another ranking of the magnetic orders. In our tests against measurement, r²SCAN bound trivalent americium too weakly, by about 0.8 eV for each Am atom, and tetravalent by 0.4. So it can make americium divalent where it really isn't.", "The moments on americium are the spins alone, without the orbital moment. In trivalent americium, the usual kind, the orbital moment cancels the spin, so americium may really have no moment.", "Americium has no stable isotope, so this crystal is radioactive.", "Its two gaps alone don't show whether spin–orbit coupling has inverted the bands.", "r²SCAN can choose the wrong magnetic order, or give one to a crystal that really has none."], "structure": {"cell": {"a": 11.353, "b": 3.687, "c": 7.896, "beta": 90.63}, "sites": [["Cr", "2a", 0, 0, 0], ["Cr", "2d", 0, 0.5, 0.5], ["Am", "4i", 0.2298, 0, 0.2923], ["O", "4i", 0.333, 0, 0.5596], ["S", "4i", 0.0444, 0, 0.6986], ["S", "4i", 0.3631, 0, 0.9698]], "relaxed_in": "r²SCAN", "before_relaxation": {"source": "a guess, made by putting other elements into another crystal's structure, with its cell estimated from like compounds, by learned potentials and a fit to DFT's volumes", "space_group": "C2/m", "cell": {"a": 11.488, "b": 3.682, "c": 7.879, "beta": 90.19}, "sites": [["Cr", "2a", 0, 0, 0], ["Cr", "2d", 0, 0.5, 0.5], ["Am", "4i", 0.2341, 0, 0.2939], ["O", "4i", 0.3335, 0, 0.561], ["S", "4i", 0.0448, 0, 0.6982], ["S", "4i", 0.3628, 0, 0.9711]]}}, "values": {"formation_energy_eV_per_atom": -2.008, "energy_above_hull_meV_per_atom": 0, "cohesive_energy_eV_per_atom": 4.91, "band_gap_eV": 0.15, "gap_is_direct": false, "least_direct_gap_eV": 0.16, "density_g_per_cm3": 7.54, "volume_Å3_per_atom": 16.53, "magnetic_order": "ferromagnetic", "kind_of_order_is_decided_in_this_method": true, "net_moment_μB_per_formula_unit": 9.0, "formation_energy_with_spin_orbit_eV_per_atom": -2.033, "band_gap_with_spin_orbit_eV": 0.14, "dimensions_of_bonding": 3, "is_polar": false, "nearest_neighbours_Å": {"Cr–O": 1.96, "Am–O": 2.3, "Cr–S": 2.42}, "neighbours": {"Cr1": "6 S (4 at 2.42 and 2 at 2.44 Å) [CrS₆ octahedron, angles 81 to 99°]", "Cr2": "2 O at 1.96 Å (180° apart) and 4 S at 2.47 Å [CrO₂S₄ octahedron, angles 83 to 97°]", "Am": "3 O (2 at 2.30 and 1 at 2.40 Å) and 6 S at 2.96 to 3.16 Å", "O": "1 Cr at 1.96 Å and 3 Am (2 at 2.30 and 1 at 2.40 Å)", "S1": "3 Cr (1 at 2.44 and 2 at 2.47 Å) and 3 Am (1 at 3.11 and 2 at 3.16 Å)", "S2": "2 Cr at 2.42 Å (99° apart) and 3 Am (2 at 2.96 and 1 at 2.98 Å)"}, "shortest_distances_of_other_pairs_Å": {"Cr–Am": 3.46, "Cr–Cr": 3.69, "Am–Am": 3.69}, "lowest_mixture_of_other_formulas": [{"formula": "Cr2O3", "space_group": "R-3c", "share_of_atoms": 0.333, "formation_energy_eV_per_atom": -2.435, "structure_is_from": "the Materials Project"}, {"formula": "Am3S4", "space_group": "I-43d", "share_of_atoms": 0.329, "formation_energy_eV_per_atom": -2.149, "structure_is_by_analogy": true}, {"formula": "Am10S19", "space_group": "P4_2/n", "share_of_atoms": 0.171, "formation_energy_eV_per_atom": -1.735, "structure_is_by_analogy": true}, {"formula": "Cr2S3", "space_group": "R-3", "share_of_atoms": 0.167, "formation_energy_eV_per_atom": -1.044, "structure_is_from": "the Materials Project"}], "energy_above_that_mixture_meV_per_atom": -18}, "notes_on_the_results": {"notes": ["Through its 6 S, Cr1 shares faces with 2 Am, edges with 2 Cr and 4 Am, and corners with 4 Cr (Cr–S–Cr 125°) and 4 Am. Through its 2 O and 4 S, Cr2 shares faces with 2 Am, edges with 2 Cr and 4 Am, and corners with 4 Cr (Cr–S–Cr 125°) and 4 Am. Through its 3 O and 6 S, Am shares faces with 2 Cr and 2 Am, edges with 4 Cr and 4 Am, and corners with 4 Cr and 4 Am.", "The formation energy is relative to antiferromagnetic bcc Cr, distorted double hcp Am (antiferromagnetic in r²SCAN, unlike the real metal), O₂ molecules and orthorhombic S₈.", "The relaxed crystal is itself among the listed phases, one built by analogy with a form of NdCrOS₂.", "The band gap is indirect, from a point near k = (1, 0.13, −0.5) to the zone-boundary point k = (1, 0, −0.5). At their nearest, the two edges' k-points lie 0.23 Å⁻¹ apart. Both edges of the gap belong to the majority spin. The least direct gap within one spin lies at the zone-boundary point k = (1, 0, −0.5). r²SCAN puts the filled 5f levels of americium too high and the empty ones too low, so the real gap may be much wider than r²SCAN's. Here k is in the reciprocal axes of the conventional cell."]}, "run_times": {"relaxation_and_ground_state": ["r²SCAN single point, 6 runs (10 atoms, spin-polarised): from 29 s (48 k-points) to 66 s (80 k-points, light settings) on 4 vCPUs (Intel Xeon), summing to 4.5 min.", "r²SCAN single point, 12 runs (spin-polarised): from 12 s (20 atoms, 48 k-points, light settings) to 2.1 min (20 atoms, 120 k-points) on 16 vCPUs, summing to 7.0 min.", "r²SCAN relaxation (10 atoms, 240 k-points, spin-polarised, 7 steps): 65 s on 16 vCPUs (AMD EPYC).", "r²SCAN single point with band energies, 2 runs (10 atoms, 240 k-points, spin-polarised): 37 s (bands at 15 k-points) and 53 s (bands at 239 k-points) on 16 vCPUs (Intel Xeon).", "r²SCAN single point with band energies (10 atoms, 80 k-points, bands at 19 k-points, spin-polarised): 97 s on 4 vCPUs (Intel Xeon).", "r²SCAN+SOC single point with band energies, 2 runs (10 atoms, 80 k-points): 1.7 min (bands at 19 k-points) and 4.0 min (with a search for the band edges over many further k-points) on 16 vCPUs (Intel Xeon).", "Together these used 4.5 vCPU-hours."]}}